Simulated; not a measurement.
{"property": "how strain changes a hop's barrier", "host": "zinc-blende ZnSe", "formula": "ZnSe", "defect": "an interstitial H", "symbol": "H_i", "method": "Plane-wave PAW DFT, in a supercell of 256 sites with one k-point away from Γ, Gaussian smearing of 0.01 eV and no symmetry, at 0 K and without vibrations, dispersion or spin–orbit coupling. The starts are the lowest form and the highest saddle of the lowest path for long-range travel that a search with elastic bands had found in r²SCAN, without strain and with an older build. r²SCAN relaxed the atoms to 0.005 eV/Å without strain, and to 0.01 at each strain of the series. The saddle, to twice those forces, came from a minimum-mode search that tested its curvature and order once but not its ends, and was mostly followed by relaxations across that mode and our own Newton steps along it. HSE06 and PBEsol each moved the atoms again, without strain. Each method has its own lattice and elastic constants, and its cutoff's middle is 570 eV in r²SCAN, 510 eV in HSE06 and 510 eV in PBEsol. Each relaxed cell was searched for lower electronic states. A strained one starts from the unstrained structure and magnetic order, so another form may come lower under strain. Dipoles come from the stress less the perfect supercell's, averaged over the defect's own symmetry. Charged formation energies have Kumagai and Oba's correction, with r²SCAN's static permittivity and its slope in the strain. Their dipoles take the band edge's own slope, in place of the program's estimated offset. A barrier is a plain difference of energies.", "known_error": "This kind missed its check against measurements. The main methods missed five measured migration volumes, all small, by 93% of their mean size on average. Only one was in a host with a gap, germanium, where r²SCAN has the right sign but over twice the size. No saddle's anisotropy was checked. A migration volume can depend on the supercell's size, mostly in oxides and Ge. In r²SCAN a larger supercell changed 13 of 77 migration volumes by over 10% and 0.5 Å³, with a median of 19% among those. Ten of them were among the 32 in oxides, and two among the five in Ge.", "definitions": "Strain and stress are positive in tension. The conventional cell's a lies along x and its b in the plane of x and y, and tensors are listed as xx, yy, zz, yz, xz and xy. The elastic dipole is minus the formation energy's slope in the strain, with the atoms' chemical potentials fixed. The relaxation volume is that energy's slope in the pressure, where 1 Å³ is 6.24 meV/GPa. It's the crystal's change of volume at a fixed number of sites. An atom's listed neighbours are only its nearest, and may leave out bonds that are over about a tenth longer. A charged defect's values depend on where its electrons go, and have the Fermi level tied to the valence band's top unless they name the conduction band. Where a strain splits either edge, dipoles and slopes take its mean. The barrier is the saddle's energy over the lowest form's, which needn't lie beside it, and leaves out the defect's formation. The migration dipole is the saddle's less the mean over the lowest form's orientations, and a positive migration volume means that pressure raises the barrier. Under biaxial strain the crystal is a film on the named plane with a free face, and under uniaxial stress a bar along the named direction with free sides, both by linear elasticity. Slopes are for the printed orientation under each equivalent plane or direction. The series takes at each sign the one that lowers the energy most, as if the defect could turn, and does so for the form and the saddle separately, so it gives the easiest copy of this hop, which needn't be enough for long-range travel. The barrier's slopes hold only while a strain splits the lowest form's orientations by less than kT.", "notes": ["In r²SCAN's lowest form at the charge +1, the H that has 1 Se at 1.47 Å also has 1 Zn at 2.10 Å, at the bond's other end.", "This charge needn't be the stable one at a given Fermi level.", "At a biaxial strain of -2% in r²SCAN, the lowest form may have changed its form, as an atom moved 0.34 Å."], "host_crystal": {"space_group": "F-43m", "a_b_c_Å": {"r²SCAN": [5.667, 5.667, 5.667], "HSE06": [5.701, 5.701, 5.701], "PBEsol": [5.634, 5.634, 5.634]}, "volume_per_atom_Å3": {"r²SCAN": 22.74, "HSE06": 23.16, "PBEsol": 22.35}, "bulk_modulus_GPa": {"r²SCAN": 65, "HSE06": 62, "PBEsol": 65}, "elastic_constants_in_r²SCAN_GPa": {"C11": 90, "C12": 53, "C44": 41}, "band_gap_eV": {"r²SCAN": 1.88, "HSE06": 2.34, "PBEsol": 1.24}, "gap_under_pressure_meV_per_GPa": {"r²SCAN": 65.7, "HSE06": 72.2, "PBEsol": 61.0}}, "lowest_form": {"charge": 1, "net_spin_μB": 0, "structure_in_r²SCAN": {"point_group_within_0.04_Å": "3m", "in_words": "One H lies between the sites, with 1 Se at 1.47 Å. The host's other largest moves are Zn by 0.73 Å and Se by 0.39 Å.", "nearest_atoms_Å": ["H 0.00 0.00 0.00", "Se -0.85 0.85 -0.85", "Zn 1.21 -1.21 1.21"]}, "Bader_charges_and_volumes_in_r²SCAN": "H -0.11 e and 6.8 Å³; the perfect host's Se -0.84 e and 30.9 Å³; the perfect host's Zn +0.84 e and 14.6 Å³", "elastic_dipole_eV": {"r²SCAN": [6.2, 6.2, 6.2, -0.8, 0.8, -0.8], "HSE06": [6.2, 6.2, 6.2, -0.9, 0.9, -0.9], "PBEsol": [6.1, 6.1, 6.1, -0.7, 0.7, -0.7]}, "relaxation_volume_Å3": {"r²SCAN": 15.3, "HSE06": 16.0, "PBEsol": 14.9}, "relaxation_volume_with_the_Fermi_level_at_the_conduction_band_Å3": {"r²SCAN": 25.8, "HSE06": 27.5, "PBEsol": 24.7}}, "saddle": {"charge": 1, "net_spin_μB": 0, "structure_in_r²SCAN": {"point_group_within_0.04_Å": "mm2", "in_words": "One H lies between the sites, with 2 Se at 1.84 Å and 1 Zn at 1.96 Å. The host's other largest moves are Zn by 0.42 Å.", "nearest_atoms_Å": ["H 0.00 0.00 0.00", "Se -0.07 1.30 1.30", "Se -0.07 -1.30 -1.30", "Zn -1.96 0.00 0.00"]}, "Bader_charges_and_volumes_in_r²SCAN": "H +0.08 e and 4.5 Å³", "elastic_dipole_eV": {"r²SCAN": [5.4, 2.9, 2.9, -2.5, 0.0, 0.0], "HSE06": [5.4, 2.7, 2.7, -2.5, 0.0, 0.0], "PBEsol": [5.1, 2.8, 2.8, -2.4, 0.0, 0.0]}, "relaxation_volume_Å3": {"r²SCAN": 9.1, "HSE06": 9.3, "PBEsol": 8.8}, "relaxation_volume_with_the_Fermi_level_at_the_conduction_band_Å3": {"r²SCAN": 19.6, "HSE06": 20.9, "PBEsol": 18.6}}, "hop": {"largest_moves_between_its_ends": "H by (0.0, -1.6, -1.6) Å and Zn by (0.0, 0.8, 0.8) Å", "barrier_eV": {"r²SCAN": 0.54, "HSE06": 0.61, "PBEsol": 0.39}, "migration_dipole_eV": {"r²SCAN": [-0.9, -3.4, -3.4, -2.5, 0.0, 0.0], "HSE06": [-0.8, -3.5, -3.5, -2.5, 0.0, 0.0], "PBEsol": [-0.9, -3.2, -3.2, -2.4, 0.0, 0.0]}, "migration_volume_Å3": {"r²SCAN": -6.2, "HSE06": -6.7, "PBEsol": -6.1}, "slopes_of_the_barrier": {"meV_per_%_of_biaxial_strain": {"(0 0 1), (0 1 0)": {"r²SCAN": 3, "HSE06": 3, "PBEsol": 3}, "(1 0 0)": {"r²SCAN": 57, "HSE06": 60, "PBEsol": 53}}, "meV_per_%_of_strain_under_uniaxial_stress": {"[1 1 0], [1 -1 0], [1 0 -1], [1 0 1]": {"r²SCAN": 1, "HSE06": 2, "PBEsol": 2}, "[0 1 1]": {"r²SCAN": 54, "HSE06": 55, "PBEsol": 51}, "[0 1 -1]": {"r²SCAN": 4, "HSE06": 5, "PBEsol": 3}}}, "classical_rates_with_an_assumed_prefactor_of_1e13_per_s": {"at_400_°C": {"log10_of_hops_per_s": {"r²SCAN": 9.0, "HSE06": 8.4, "PBEsol": 10.1}, "factor_at_1_GPa_of_pressure": {"r²SCAN": 2.0, "HSE06": 2.0, "PBEsol": 1.9}, "range_of_the_methods_in_decades": 1.6}}}, "agreement_of_the_methods": "Each of the defect's volumes and slopes has 3 methods. Of the 7 that aren't close to zero, they agree on every sign, and their range is a median 9% of the largest size.", "series_in_r²SCAN": {"hydrostatic_pressure": {"volume_change_%": [-1.5, 0.0, 1.5], "pressure_GPa": [1.02, 0.0, -0.95], "lowest_form": {"mean_distance_from_H_to_its_1_nearest_Se_Å": [1.472, 1.473, 1.474]}, "saddle": {"mean_distance_from_H_to_its_2_nearest_Se_Å": [1.834, 1.838, 1.842]}, "barrier_eV": [0.498, 0.537, 0.574]}, "biaxial_strain_on_(0 0 1)_unless_another_is_named": {"strain_%": [-2.0, -1.0, 0.0, 1.0, 2.0], "stress_GPa": [-1.73, -0.84, 0.0, 0.78, 1.52], "volume_change_per_unit_strain": 0.83, "lowest_form": {"mean_distance_from_H_to_its_1_nearest_Se_Å": [1.476, 1.474, 1.473, 1.473, 1.474]}, "saddle": {"plane": ["(1 0 0)", "(1 0 0)", null, "(0 0 1)", "(0 0 1)"], "mean_distance_from_H_to_its_2_nearest_Se_Å": [1.822, 1.83, 1.838, 1.837, 1.836]}, "barrier_eV": [0.435, 0.482, 0.537, 0.542, 0.551]}, "uniaxial_stress_along_[1 1 0]_unless_another_is_named": {"strain_%": [-1.0, 0.0, 1.0], "stress_GPa": [-0.83, 0.0, 0.8], "volume_change_per_unit_strain": 0.42, "lowest_form": {"direction": ["[1 1 0]", null, "[1 -1 0]"], "mean_distance_from_H_to_its_1_nearest_Se_Å": [1.473, 1.473, 1.474]}, "saddle": {"direction": ["[0 1 1]", null, "[1 1 0]"], "mean_distance_from_H_to_its_2_nearest_Se_Å": [1.83, 1.838, 1.838]}, "barrier_eV": [0.489, 0.537, 0.548]}}, "run_times": ["r²SCAN relaxation and search for lower states of the perfect supercell, in the DFT code (256 atoms): 510 s on 32 vCPUs (Intel Xeon).", "r²SCAN relaxation and search for lower states, in the DFT code (257 atoms): 590 s on 32 vCPUs (Intel Xeon).", "r²SCAN relaxations and searches for lower states under strain of the perfect supercell, in the DFT code, 6 runs (256 atoms): 1,043 to 2,234 s each on 32 vCPUs (AMD EPYC, Intel Xeon).", "r²SCAN relaxations and searches for lower states under strain, in the DFT code (257 atoms): 5,568 s on 32 vCPUs (Intel Xeon).", "r²SCAN saddle search and search for lower states, in the DFT code (257 atoms): 2,872 s on 32 vCPUs (Intel Xeon).", "r²SCAN saddle searches and searches for lower states under strain, in the DFT code (257 atoms): 2,973 s on 32 vCPUs (AMD EPYC).", "HSE06 relaxation and search for lower states of the perfect supercell, in the DFT code (256 atoms): 128 s on one H200.", "HSE06 relaxation and search for lower states, in the DFT code (257 atoms): 130 s on one H200.", "HSE06 saddle search and search for lower states, in the DFT code (257 atoms): 134 s on one H200.", "PBEsol relaxation and search for lower states of the perfect supercell, in the DFT code (256 atoms): 386 s on 32 vCPUs (Intel Xeon).", "PBEsol relaxation and search for lower states, in the DFT code (257 atoms): 352 s on 32 vCPUs (Intel Xeon).", "PBEsol saddle search and search for lower states, in the DFT code (257 atoms): 507 s on 32 vCPUs (Intel Xeon)."]}